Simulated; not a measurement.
{"formula": "CaCrAl11", "space_group": "C2/m", "property": "relaxed structure and formation energy", "method": {"name": "r²SCAN", "program": "dft", "known_error": "On magnetic metals in our tests, it missed measured formation enthalpies by 0.08 eV per atom and volumes by 2% on average. Its competing phases and elements may have used any of our builds. Put on one zero, their energies agreed within 0.13 meV per atom in nine of ten, but about one magnetic run in fifty ended in another state."}, "notes": ["A learned potential took the relaxation's first steps, and DFT finished it. No distortion of lower symmetry was looked for, except any that an order of spins or orbitals brings, so the crystal may be unstable against one.", "The hull is built from a list of measured and predicted phases of these elements, in the same method. Most of those were relaxed by a learned potential and then loosely by DFT, which in a few left the potential's cell as it was.", "In our tests the cohesive energies of 22 transition metals missed by 0.4 eV per atom on average, and a compound carries its elements' errors in proportion.", "The states at the Fermi level are averaged over about 0.1 eV.", "A label such as Al1 counts that element's sites, in the structure's order.", "Our list of phases has no other structure of this formula, so none was compared.", "r²SCAN puts the magnetic metals Cr, Fe and Co too low in energy beside many of their compounds, so one that has been made can seem unstable, most of all where that element is among its competing phases. In our tests, the formation energies of CoSb, Co₂P, Zr₂Co, HfCo₂, FeGe, FeSi and Cr₃Si lay about 0.1 to 0.2 eV per atom above measured ones, but those of Pt's alloys with Cr or Fe (CrPt₃, FePt, FePt₃ and Fe₃Pt) lay about as far below.", "r²SCAN can give a metal moments that are too large, or that the real one lacks, and can choose the wrong order."], "values": {"formation_energy_eV_per_atom": -0.116, "energy_above_hull_meV_per_atom": 30, "cohesive_energy_eV_per_atom": 3.58, "band_gap_eV": 0.0, "states_at_fermi_level_per_eV_per_atom": 0.37, "unenhanced_sommerfeld_coefficient_mJ_per_K2_per_mol_of_atoms": 0.88, "density_g_per_cm3": 2.91, "volume_Å3_per_atom": 17.04, "magnetic_order": "antiferromagnetic", "kind_of_order_is_decided_in_this_method": true, "net_moment_μB_per_formula_unit": 0.0, "dimensions_of_bonding": 3, "is_polar": false, "nearest_neighbours_Å": {"Al–Al": 2.61, "Cr–Al": 2.61, "Ca–Al": 3.26}, "neighbours": {"Ca": "18 Al at 3.26 to 3.54 Å and 2 Cr at 3.55 Å", "Cr": "10 Al (2 at 2.61, 4 at 2.62 and 4 at 2.72 Å) and 2 Ca at 3.55 Å [icosahedron]", "Al1": "2 Cr at 2.61 Å, 8 Al (4 at 2.66 and 4 at 2.77 Å) and 2 Ca at 3.54 Å [icosahedron]", "Al2": "10 Al at 2.61 to 2.91 Å and 2 Ca at 3.47 Å [icosahedron]", "Al3": "1 Cr at 2.62 Å, 9 Al at 2.66 to 2.97 Å and 2 Ca at 3.29 and 3.34 Å [distorted icosahedron]", "Al4": "12 Al at 2.70 to 3.30 Å, 1 Cr at 2.72 Å and 1 Ca at 3.26 Å"}, "lowest_mixture_of_other_formulas": [{"formula": "Al", "share_of_atoms": 0.462}, {"formula": "CrAl3", "space_group": "I4/mmm", "share_of_atoms": 0.308, "formation_energy_eV_per_atom": -0.201, "structure_is_from": "the Materials Project"}, {"formula": "CaAl2", "space_group": "Fd-3m", "share_of_atoms": 0.231, "formation_energy_eV_per_atom": -0.363, "structure_is_from": "the Materials Project"}], "energy_above_that_mixture_meV_per_atom": 30}, "structure": {"cell": {"a": 5.23, "b": 12.858, "c": 7.086, "beta": 111.58}, "sites": [["Ca", "2a", 0, 0, 0], ["Cr", "2d", 0, 0.5, 0.5], ["Al", "2c", 0, 0, 0.5], ["Al", "4e", 0.25, 0.25, 0], ["Al", "8j", 0.1062, 0.3908, 0.2253], ["Al", "8j", 0.1921, 0.1734, 0.3602]], "relaxed_in": "r²SCAN", "before_relaxation": {"source": "a calculated one from the Alexandria database", "space_group": "C2/m", "cell": {"a": 5.247, "b": 12.888, "c": 7.066, "beta": 111.08}, "sites": [["Ca", "2a", 0, 0, 0], ["Cr", "2d", 0, 0.5, 0.5], ["Al", "2c", 0, 0, 0.5], ["Al", "4e", 0.25, 0.25, 0], ["Al", "8j", 0.1019, 0.3929, 0.2232], ["Al", "8j", 0.1976, 0.1716, 0.3637]]}}, "notes_on_the_results": {"notes": ["The formation energy is relative to fcc Ca, antiferromagnetic bcc Cr and fcc Al."]}, "run_times": {"relaxation_and_ground_state": ["The learned potential PET-OMat, first guess at the structure, which DFT may not use (13 atoms): 8 s on 4 vCPUs (AMD EPYC).", "r²SCAN single point (13 atoms, 48 k-points, spin-polarised): 15 s on 4 vCPUs (AMD EPYC).", "r²SCAN single point, 12 runs: from 6 s (13 atoms, 240 k-points, light settings) to 27 s (26 atoms, 192 k-points, spin-polarised) on 16 vCPUs (AMD EPYC), summing to 3.0 min.", "r²SCAN relaxation, 4 runs (spin-polarised): from 17 s (26 atoms, 80 k-points, 4 steps) to 33 s (26 atoms, 192 k-points, 5 steps) on 16 vCPUs (AMD EPYC), summing to 93 s.", "r²SCAN single point with band energies (26 atoms, 192 k-points, bands at 166 k-points, spin-polarised): 40 s on 16 vCPUs (AMD EPYC).", "Together these used 85 vCPU-minutes."]}}